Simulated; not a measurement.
{"formula": "Tl4PaSe4", "space_group": "C2/m", "property": "altermagnetism and spin splitting", "method": {"name": "r²SCAN+rVV10", "program": "dft", "known_error": "Its classing of a given order agreed with a second analysis for all 137 antiferromagnets in our tests, so it is as sure as the calculated order and structure."}, "notes": ["These values belong to the calculated collinear order, which may well not be the real one, and another order would have others.", "The values leave out spin–orbit coupling.", "The remaining notes are on the crystal's structure and ground state.", "Few compounds of Pa have been made, so a missing competing phase is likelier than usual.", "A partly filled 5f shell has several states in r²SCAN, and a calculation can end in one that is up to 0.1 eV per atom above the lowest, with another gap and another ranking of the magnetic orders.", "The moments on protactinium are the spins alone, without the orbital moment, which opposes the spin and is usually as large or larger. The real moments on protactinium, and their order, may be quite different, or they may vanish.", "r²SCAN puts the filled 5f levels of protactinium too high and the empty ones too low, so the real gap may be much wider than r²SCAN's.", "The ground state's two gaps alone don't show whether spin–orbit coupling has inverted the bands.", "With spin–orbit coupling a gap in r²SCAN+rVV10 is usually too narrow, unless the bands are inverted, so it needn't be nearer the real one than the gap without.", "r²SCAN+rVV10 can choose the wrong magnetic order, or give one to a crystal that really has none."], "values": {"is_altermagnet": false, "largest_spin_moment_within_a_sphere_μB": 0.97}, "structure": {"cell": {"a": 14.08, "b": 4.282, "c": 10.658, "beta": 120.97}, "sites": [["Tl", "4i", 0.187, 0, 0.7552], ["Tl", "4i", 0.4208, 0, 0.6], ["Pa", "2a", 0, 0, 0], ["Se", "4i", 0.1733, 0, 0.298], ["Se", "4i", 0.3901, 0, 0.0584]], "relaxed_in": "r²SCAN+rVV10", "starting_structure": "a calculated one from the Alexandria database"}, "ground_state": {"method": "r²SCAN+rVV10", "program": "dft", "energy_above_hull_meV_per_atom": 0, "magnetic_order": "antiferromagnetic"}, "notes_on_the_results": {"notes": ["In the calculated order, spins are opposed in all of the Pa–Pa pairs at 4.28 Å. The real crystal's pattern can be another.", "It isn't an altermagnet, since a translation takes one spin's atoms to the other's, which makes the two spins' bands the same at every k-point. None of the orders that were searched is one."]}}